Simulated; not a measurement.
{"formula": "MnS2", "space_group": "Pa-3", "property": "relaxed structure and ground state", "method": {"name": "HSEsol", "program": "dft", "in_general": "The crystal is relaxed with density functional theory in a plane-wave PAW code, using HSEsol, a hybrid of PBEsol with a quarter of exact exchange at short range, with spin. DFT starts from a learned potential's guess (PET-MAD or PET-OMat) where that lies near the starting structure, and from the starting structure too where the guess goes far. A few collinear magnetic orders are tried wherever a moment survives, and the relaxation keeps the starting symmetry unless such an order lowers it. All this is at 0 K, for perfectly ordered crystals, without zero-point energy, spin–orbit coupling, a Hubbard U or long-range dispersion forces. Here r²SCAN relaxes each crystal first and searches its magnetic orders. HSEsol then relaxes it again on a coarser k-mesh, and its energy is corrected to the usual mesh by the change that r²SCAN shows between the two. In HSE06, where we tested it, that leaves an error of about 2 meV per atom in an insulator, and up to 20 in a metal. Where both functionals give a crystal no moments and a gap of over 0.15 eV, and r²SCAN shows that the coarser mesh displaces its structure, that is corrected in the same way.", "caveats": ["HSEsol keeps HSE06's screening length, which HSE06's authors chose partly by its agreement with 13 solids' measured band gaps, and this crystal may have been among them."]}, "structure": {"cell": {"a": 6.029}, "sites": [["Mn", "4a", 0, 0, 0], ["S", "8c", 0.4009, 0.4009, 0.4009]], "relaxed_in": "HSEsol", "starting_structure": "a measured one from the Crystallography Open Database", "before_relaxation": {"space_group": "Pa-3", "cell": {"a": 6.097}, "sites": [["Mn", "4a", 0, 0, 0], ["S", "8c", 0.4012, 0.4012, 0.4012]]}}, "values": {"volume_Å3_per_atom": 18.26, "density_g_per_cm3": 3.61, "formation_energy_eV_per_atom": -0.809, "band_gap_eV": 2.11, "least_direct_gap_eV": 2.32, "magnetic_order": "antiferromagnetic", "net_spin_moment_μB_per_formula_unit": 0.0, "largest_atomic_spin_moment_μB": 4.37}, "measured": ["The calculation began from the structure of COD 9008044 (Zeitschrift fur Kristallographie 89 182 1934)."], "notes_on_the_results": {"notes": ["Relaxed MnS₂: space group Pa-3, 12 atoms in the primitive cell, 18.26 Å³ per atom, 3.61 g/cm³", "Neighbours: Mn has 6 S at 2.56 Å [MnS₆ octahedron, angles 87 to 93°]. S has 1 S at 2.07 Å and 3 Mn at 2.56 Å.", "Formation energy: −0.809 eV per atom, from antiferromagnetic δ-Mn (space group Im-3m, not its usual form) and orthorhombic S₈ (space group Fddd).", "Magnetism: antiferromagnetic, with no net moment. Spins are opposed in 2/3 of the Mn–Mn pairs at 4.26 Å and in 1/3 at 6.03 Å. The moments within atomic spheres, whose radii are about 0.4 of each atom's shortest bond and so grow with it, are Mn ±4.37 μB. r²SCAN searched the magnetic orders from seven collinear starts, and its best with opposed spins was then relaxed in HSEsol, as were parallel spins. In HSEsol it lies 82 meV per Mn below them. In r²SCAN itself, the best order with opposed spins lies 115 meV per Mn below parallel spins.", "This order shifts atoms by up to 0.01 Å, which is averaged out in the structure above. Before that averaging, Mn has 6 S at 2.54 to 2.57 Å.", "r²SCAN had relaxed the crystal to 18.51 Å³ per atom.", "Band gap (HSEsol): 2.11 eV, indirect. The least direct gap is 2.32 eV. That is in the zone of the magnetic cell, which is twice as large as the crystal's primitive cell and folds its bands. On this structure r²SCAN's gap is 1.05 eV, and its least direct gap is 1.27 eV."]}, "run_times": {"this_calculation": ["The learned potential PET-OMat, first guess at the structure, which DFT may not use (12 atoms): 10 s on 4 vCPUs (Intel Xeon).", "r²SCAN single point, 15 runs (spin-polarised): from 7 s (12 atoms, 32 k-points) to 77 s (24 atoms, 32 k-points, light settings) on 4 vCPUs, summing to 7.4 min.", "r²SCAN single point, 4 runs (spin-polarised): from 14 s (24 atoms, 32 k-points, light settings) to 30 s (24 atoms, 128 k-points) on 16 vCPUs, summing to 90 s.", "r²SCAN relaxation, 3 runs (spin-polarised): from 10 s (12 atoms, 5×5×5 k-mesh, 4 steps) to 67 s (12 atoms, 5×5×5 k-mesh, 5 steps) on 16 vCPUs (AMD EPYC), summing to 2.0 min.", "HSEsol single point, 4 runs (spin-polarised): from 28 s (12 atoms, 32 k-points) to 15 min (24 atoms, 16 k-points) on 16 vCPUs, summing to 21 min.", "PBEsol+U single point, 2 runs (spin-polarised): 5 s (12 atoms, 3×3×3 k-mesh) and 9 s (24 atoms, 8 k-points) on 4 vCPUs.", "HSEsol relaxation, 2 runs (spin-polarised, 4 steps): 1.8 min (12 atoms, 32 k-points) and 16 min (24 atoms, 16 k-points) on 16 vCPUs (AMD EPYC).", "r²SCAN single point with band energies, 4 runs (24 atoms, 100 k-points, spin-polarised): from 23 s (bands at 5 k-points) to 60 s (bands at 57 k-points) on 16 vCPUs (AMD EPYC), summing to 2.9 min.", "HSEsol single point with band energies (24 atoms, 18 k-points, bands at 5 k-points, spin-polarised): 5.5 min on 16 vCPUs (AMD EPYC).", "Together these used 14 vCPU-hours."]}}